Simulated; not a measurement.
{"formula": "Ca3WO6", "space_group": "R-3", "property": "surface energy and band edges", "of": {"face": "(0 1 -1 2)", "termination": "CaO2, with Ca at 0.19 Å beneath it as cut"}, "method": {"name": "r²SCAN on a slab, with HSE06 for the band edges that are marked so", "program": "dft", "known_error": "In our tests on ten faces, ionisation energies were on average 0.4 eV off in HSE06 and 0.8 in r²SCAN, and up to 1.1 and 1.7 too low (MgO), and seven faces' affinities 0.3 and 0.4 eV off on average, and up to 0.9 and 1.2; the surface energy is untested."}, "notes": ["The cut breaks 16.4 Ca–O (2.29 to 2.36 Å) bonds per nm², for the two new faces together.", "The slab is bare and stoichiometric. A learned potential (PET-OMat) chose its cut and starting positions, from which r²SCAN relaxed it, with its middle held. A reconstruction may have been missed.", "The values leave out spin–orbit coupling.", "The remaining notes are on the crystal's structure and ground state.", "In a wide-gap oxide of Ti, V, Nb, Ta, Mo or W, the gap in r²SCAN is typically 0 to 15% below the measured edge of absorption, by our tests."], "structure": {"cell": {"a": 9.358, "c": 10.968}, "sites": [["Ca", "18f", 0.0415, 0.2697, 0.2057], ["W", "3a", 0, 0, 0], ["W", "3b", 0, 0, 0.5], ["O", "18f", 0.0261, 0.1773, 0.896], ["O", "18f", 0.0275, 0.1852, 0.4039]], "relaxed_in": "r²SCAN", "starting_structure": "a calculated one from the Alexandria database", "slab": {"atoms": 100, "thickness_A": 22.7, "surface_cell": {"a": 6.52, "b": 9.36, "gamma": 90.0}}}, "values": {"surface_energy_J_per_m2": 1.09, "ionisation_energy_eV": 4.96, "electron_affinity_eV": 1.14, "ionisation_energy_hse06_eV": 5.67, "electron_affinity_hse06_eV": 0.78, "gap_at_face_eV": 3.81, "tensile_surface_stress_averaged_over_directions_N_per_m": -0.4, "outer_atoms_move_out_from_slab_middle_A": {"O": -0.04, "Ca": -0.31}}, "ground_state": {"method": "r²SCAN", "program": "dft", "energy_above_hull_meV_per_atom": 0, "magnetic_order": "none"}, "run_times": {"this_property": ["The learned potential PET-OMat, first guess at the structure, which DFT may not use (20 atoms): 11 s on 4 vCPUs (AMD EPYC).", "The learned potential PET-OMat, screening and relaxations of candidate slabs, 4 runs (at most 128 atoms): from 2.7 min (1 face) to 12 min (14 faces) on 16 vCPUs, summing to 20 min.", "r²SCAN relaxation in a fixed cell, 6 runs (cell with vacuum): from 23 s (60 atoms, 6 k-points, 6 steps) to 98 s (180 atoms, 3 k-points, 6 steps) on 16 vCPUs (AMD EPYC), summing to 5.9 min.", "r²SCAN single point, 19 runs: from 11 s (40 atoms, 36 k-points) to 8.7 min (120 atoms, 36 k-points, cell with vacuum) on 16 vCPUs (AMD EPYC), summing to 36 min.", "r²SCAN single point, 4 runs (20 atoms): from 10 s (4×4×4 k-mesh) to 25 s (72 k-points) on 4 vCPUs (AMD EPYC), summing to 67 s.", "r²SCAN single point with band energies, 3 runs (cell with vacuum): from 94 s (100 atoms, 12 k-points, bands at 17 k-points) to 3.7 min (180 atoms, 4 k-points, bands at 11 k-points) on 16 vCPUs (AMD EPYC), summing to 8.0 min.", "r²SCAN single point with band energies, 2 runs (20 atoms, bands at 1 k-point): 7 s (3×3×3 k-mesh) and 10 s (32 k-points) on 4 vCPUs (AMD EPYC).", "HSE06 single point with band energies (20 atoms, 3×3×3 k-mesh, bands at 2 k-points): 20 s on 16 vCPUs (AMD EPYC).", "HSE06 single point, 3 runs (cell with vacuum): from 60 s (60 atoms, 4 k-points) to 2.9 min (120 atoms, 2 k-points) on 16 vCPUs (AMD EPYC), summing to 5.0 min.", "Together these used 20 vCPU-hours.", "These runs were for 6 cuts of its faces together."]}}